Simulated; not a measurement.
{"formula": "Bi2CoPdO6", "space_group": "P2_1/c", "property": "relaxed structure and formation energy", "method": {"name": "r²SCAN+U (U = 2.3 eV on Co)", "program": "dft", "known_error": "On oxides and halides with a U in our tests, it missed measured formation enthalpies by 0.03 eV per atom and volumes by 1% on average. Its competing phases and elements may have used any of our builds. Put on one zero, their energies agreed within 0.13 meV per atom in nine of ten, but about one magnetic run in fifty ended in another state."}, "notes": ["A learned potential took the relaxation's first steps, and DFT finished it. No distortion of lower symmetry was looked for, except any that an order of spins or orbitals brings, so the crystal may be unstable against one.", "The values with spin–orbit coupling rest on a further run, with no atom moved and the spins started along c. All the others leave it out. In our tests on four compounds of Pb, formation energies lay 0.12 eV per atom below measured enthalpies on average without the coupling, and 0.03 below with it.", "The hull is built from a list of measured and predicted phases of these elements, in the same method. Most of those were relaxed by a learned potential and then loosely by DFT, which in a few left the potential's cell as it was.", "The energies of the metals with a U, and of O₂, F₂ and Cl₂, each have a shift that is fitted to measured formation enthalpies.", "A label such as O1 counts that element's sites, in the structure's order.", "Our list of phases has no other structure of this formula, so none was compared.", "Its gap is called direct or indirect in the zone of the magnetic cell, which is twice as large as the crystal's primitive cell and folds its bands.", "In our tests on oxides, the gap in r²SCAN with a U missed measured ones by 0.5 eV on average, and was about as often too wide as too narrow.", "r²SCAN+U can choose the wrong magnetic order, or give one to a crystal that really has none."], "caution": "Some of these results are doubtful; see the notes after them.", "values": {"formation_energy_eV_per_atom": -1.125, "energy_above_hull_meV_per_atom": 53, "band_gap_eV": 1.04, "gap_is_direct": false, "least_direct_gap_eV": 1.07, "density_g_per_cm3": 9.15, "volume_Å3_per_atom": 12.32, "magnetic_order": "antiferromagnetic", "kind_of_order_is_decided_in_this_method": true, "net_moment_μB_per_formula_unit": 0.0, "formation_energy_with_spin_orbit_eV_per_atom": -1.029, "band_gap_with_spin_orbit_eV": 0.98, "dimensions_of_bonding": 3, "is_polar": false, "nearest_neighbours_Å": {"Pd–O": 2.02, "Co–O": 2.07, "Bi–O": 2.29}, "neighbours": {"Bi": "8 O (6 at 2.29 to 2.49 and 2 at 2.90 to 2.91 Å) [1 more O at 3.28 Å]", "Co": "6 O (2 at 2.07, 2 at 2.11 and 2 at 2.12 Å) [CoO₆ octahedron, angles 83 to 97°]", "Pd": "6 O (2 at 2.02, 2 at 2.03 and 2 at 2.04 Å) [PdO₆ octahedron, angles 85 to 95°]", "O1": "1 Pd at 2.02 Å, 1 Co at 2.07 Å and 2 Bi at 2.29 and 2.40 Å", "O2": "1 Pd at 2.03 Å, 1 Co at 2.12 Å and 3 Bi (1 at 2.32, 1 at 2.44 and 1 at 2.91 Å)", "O3": "1 Pd at 2.04 Å, 1 Co at 2.11 Å (Pd–O–Co 147°) and 3 Bi (1 at 2.46, 1 at 2.49 and 1 at 2.90 Å)"}, "shortest_distances_of_other_pairs_Å": {"Bi–Co": 3.14, "Bi–Pd": 3.24, "Bi–Bi": 3.76, "Co–Pd": 3.91}, "lowest_mixture_of_other_formulas": [{"formula": "Bi2O3", "space_group": "P2_1/c", "share_of_atoms": 0.294, "formation_energy_eV_per_atom": -1.373, "structure_is_from": "the Materials Project"}, {"formula": "Bi3Pd3O11", "space_group": "Pn-3", "share_of_atoms": 0.267, "formation_energy_eV_per_atom": -0.98, "structure_is_by_analogy": true}, {"formula": "Bi2CoPd3O8", "space_group": "P-1", "share_of_atoms": 0.247, "formation_energy_eV_per_atom": -1.055, "structure_is_by_analogy": true}, {"formula": "Co3O4", "space_group": "Fd-3m", "share_of_atoms": 0.192, "formation_energy_eV_per_atom": -1.309, "structure_is_from": "the Materials Project"}], "energy_above_that_mixture_meV_per_atom": 53}, "structure": {"cell": {"a": 5.441, "b": 5.799, "c": 9.459, "beta": 124.33}, "sites": [["Bi", "4e", 0.2459, 0.0618, 0.7363], ["Co", "2a", 0, 0, 0], ["Pd", "2d", 0.5, 0, 0.5], ["O", "4e", 0.1525, 0.0376, 0.2542], ["O", "4e", 0.2121, 0.6798, 0.0301], ["O", "4e", 0.3612, 0.2137, 0.0606]], "relaxed_in": "r²SCAN+U (U = 2.3 eV on Co)", "before_relaxation": {"source": "a calculated one from the Open Quantum Materials Database", "space_group": "P2_1/c", "cell": {"a": 5.415, "b": 5.796, "c": 9.442, "beta": 124.68}, "sites": [["Bi", "4e", 0.2604, 0.061, 0.7477], ["Co", "2a", 0, 0, 0], ["Pd", "2d", 0.5, 0, 0.5], ["O", "4e", 0.1433, 0.035, 0.2497], ["O", "4e", 0.2224, 0.6875, 0.0407], ["O", "4e", 0.3655, 0.1979, 0.0505]]}}, "notes_on_the_results": {"notes": ["Through its 8 O, Bi shares faces with 1 Co and 1 Pd, edges with 4 Bi, 2 Co and 2 Pd, and corners with 6 Bi, 1 Co and 1 Pd. Through its 6 O, Co shares faces with 2 Bi, edges with 4 Bi, and corners with 2 Bi and 6 Pd. Through its 6 O, Pd shares faces with 2 Bi, edges with 4 Bi, and corners with 2 Bi and 6 Co.", "The formation energy is relative to rhombohedral Bi, Co's fitted energy, fcc Pd (ferromagnetic in r²SCAN, unlike the real metal; the moments lower that metal by about 10 meV per Pd atom) and O₂'s fitted energy.", "Occupations of the d shells' natural orbitals, out of 1 for each spin, with U = 2.3 eV on Co: Co, majority 1.00 × 3, 0.97 × 2 and minority 0.98, 0.97, 0.14, 0.12, 0.06.", "The electrons with a U may settle in several states, and this is the lowest that a search found in this cell."]}, "run_times": {"relaxation_and_ground_state": ["The learned potential PET-OMat, first guess at the structure, which DFT may not use (20 atoms): 10 s on 4 vCPUs (AMD EPYC).", "r²SCAN+U single point, 4 runs (20 atoms): from 14 s to 31 s (both of those: 36 k-points, spin-polarised) on 4 vCPUs (AMD EPYC), summing to 83 s.", "r²SCAN+U single point, 17 runs: from 13 s (20 atoms, 72 k-points, spin-polarised, light settings) to 52 s (40 atoms, 80 k-points, spin-polarised) on 16 vCPUs (AMD EPYC), summing to 7.4 min.", "r²SCAN+U search for the lowest filling of the orbitals, 2 runs (spin-polarised, light settings): 30 s (40 atoms, 9 k-points) and 78 s (20 atoms, 12 k-points) on 4 vCPUs (AMD EPYC).", "r²SCAN+U relaxation, 3 runs (20 atoms): from 19 s (160 k-points, 3 steps) to 29 s (72 k-points, spin-polarised, 6 steps) on 16 vCPUs (AMD EPYC), summing to 68 s.", "r²SCAN+U single point with band energies, 4 runs (40 atoms, spin-polarised): from 24 s (18 k-points, bands at 14 k-points) to 91 s (80 k-points, bands at 61 k-points) on 16 vCPUs (AMD EPYC), summing to 4.1 min.", "r²SCAN+U+SOC single point with band energies (40 atoms, 18 k-points, bands at 14 k-points): 14 min on 16 vCPUs (AMD EPYC).", "Together these used 7.2 vCPU-hours."]}}